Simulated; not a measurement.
{"material": "amorphous In₄₄Sn₂₈Al₂₁Ga₇ oxide", "family": "amorphous oxide semiconductors", "design": {"base": "In", "second": "Al", "second_percent": 21, "third": "Ga", "third_percent": 7, "fourth": "Sn", "fourth_percent": 28}, "nominal_atomic_percent": {"Al": 7.95, "Ga": 2.65, "In": 16.67, "O": 62.12, "Sn": 10.61}, "method": "One cell of this glass, which learned potentials quenched from the melt and DFT then relaxed. One cell's values scatter about the glass's. Springs kept the hot anions from pairing. So fast a quench leaves more disorder than a real glass has, and the composition may really crystallise or unmix. VASP then calculated the cells in r²SCAN+rVV10 at one k-point, without spin. A cell counts as relaxed if no force is over 0.15 eV/Å. A learned potential proposes how the ions follow a strain or a field, and directions in which it slides are pinned. That can leave one cell's modulus a fifth too high. The moduli are Voigt's averages, an upper bound. Neighbours are counted within 1.32 times the cation's usual distance to its three nearest anions, and their means are over the cations. The mean bond length averages each kind of bond's median. The formation energy is from the elements' crystals and molecules, whose runs had their own cutoff and k-meshes, with no correction. The electrons' responses are plain r²SCAN's. ε∞ is from our DFT code, by perturbation theory on a 3×3×3 mesh, with the cells as VASP had relaxed them. The ions' part of κ is VASP's, with Born charges from a finite field at one k-point. The spectrum is VASP's, of independent electrons on a 3×3×3 mesh, with the empty bands raised by HSE06's shift. Tauc's line is fitted where α is 30,000 to 200,000 per cm, and no gap is given where it ends well below the cells' lowest transitions. The index is at 633 nm, from our DFT code's ε∞, with that spectrum's dispersion.", "check_against_measurements": {"summary": "Against measurements on dense films and bulk glasses of oxides and oxynitrides, this method's mean error, and its root-mean-square error in a change, were: density 1% low and 5% (45 cases); Young's modulus 18% low and 21% (29 cases); index 1% high and 3% (34 cases); dielectric constant κ 3% low and 37% (76 cases); Tauc gap 13% low and 23% (31 cases, and 1 with no value). Over amorphous materials of all sorts, they were 1% high and 2% for 50 bond lengths, and 1% high and 13% for 53 coordination numbers. No formation energy or thermal conductivity was compared. Those cases had ε∞ from VASP's finite field at one k-point, so the index and κ with our DFT code's ε∞ haven't been compared with measurements.", "properties": {"density": {"bar": "met", "least_change_taken_as_resolved": "12%"}, "Young's modulus": {"bar": "missed, with an error in a change of 21% (23% among films), against a bar of 11% and 64% for predicting no change", "least_change_taken_as_resolved": "26%"}, "refractive index": {"bar": "missed, with an error in a change of 4.1% among films, against a bar of 3.5% and 19% for predicting no change", "least_change_taken_as_resolved": "7%"}, "dielectric constant κ": {"bar": "missed, with an error in a change of 37% (45% among films), against a bar of 15% and 90% for predicting no change", "least_change_taken_as_resolved": "57%"}, "mean bond length": {"bar": "missed, with an error in a change of 2.7% among films, against a bar of 2% and 22% for predicting no change", "least_change_taken_as_resolved": "4%"}, "mean coordination number": {"bar": "missed, with an error in a change of 13% (15% among films), against a bar of 10% and 69% for predicting no change", "least_change_taken_as_resolved": "17%"}}}, "atoms_in_the_cell": {"Al": 8, "Ga": 3, "In": 17, "O": 64, "Sn": 11}, "density_g_per_cm3": 6.059, "youngs_modulus_gpa": 120.694, "mean_coordination": 5.308, "mean_bond_length_angstrom": 2.043, "formation_energy_ev_per_atom": -2.072, "static_dielectric_constant": 13.875, "refractive_index": 2.039, "bulk_modulus_gpa": 113.823, "shear_modulus_gpa": 45.604, "electronic_dielectric_constant": 3.987, "hse06_gap_between_levels_at_gamma_ev": 2.837, "failures": [], "structure_from_the_learned_potential": {"cubic_cell_side_angstrom": 10.886, "positions_angstrom": {"Al": [[0.984, 9.836, 0.738], [10.436, 2.438, 6.888], [5.739, 9.584, 9.268], [6.145, 6.468, 6.197], [10.415, 4.444, 4.525], [1.858, 1.939, 1.252], [10.86, 7.473, 5.457], [2.604, 1.443, 7.287]], "Ga": [[8.183, 6.264, 3.811], [9.345, 8.687, 10.003], [2.907, 10.407, 9.532]], "In": [[8.215, 8.593, 7.287], [1.687, 5.366, 1.736], [0.008, 10.315, 7.593], [5.957, 8.762, 4.37], [1.055, 1.193, 4.439], [7.414, 3.401, 2.68], [4.0, 8.009, 0.974], [3.096, 8.727, 6.874], [9.156, 5.432, 8.287], [4.757, 4.617, 0.594], [3.966, 6.594, 8.894], [9.566, 9.086, 2.882], [0.937, 7.038, 9.584], [8.129, 1.127, 8.697], [7.361, 3.645, 6.042], [9.943, 1.443, 1.923], [6.95, 6.856, 10.624]], "O": [[6.885, 2.767, 8.156], [0.665, 8.981, 2.256], [7.943, 5.596, 2.109], [9.316, 0.969, 6.722], [1.101, 0.808, 6.477], [7.772, 6.542, 6.928], [9.037, 3.138, 1.167], [10.775, 2.852, 5.152], [3.563, 10.785, 6.935], [6.588, 6.758, 4.493], [7.445, 9.137, 2.931], [9.194, 10.512, 1.32], [9.174, 10.105, 8.784], [5.199, 10.675, 4.756], [0.194, 6.074, 0.476], [6.016, 3.105, 1.229], [5.829, 0.421, 1.952], [10.807, 4.9, 2.851], [9.833, 7.339, 8.778], [0.182, 5.7, 5.738], [5.736, 9.026, 0.171], [1.542, 3.413, 0.296], [4.428, 3.006, 10.088], [2.21, 1.312, 9.04], [4.237, 2.295, 7.069], [5.706, 4.826, 6.653], [8.359, 8.232, 0.578], [4.634, 0.151, 9.721], [10.179, 8.696, 6.478], [2.723, 7.001, 2.471], [8.423, 5.36, 10.254], [6.494, 10.625, 7.907], [3.394, 4.249, 2.215], [5.603, 5.438, 9.488], [2.811, 6.569, 10.636], [1.434, 3.055, 7.264], [0.882, 2.216, 2.679], [2.691, 9.607, 0.345], [9.224, 3.817, 7.029], [3.509, 1.373, 1.429], [10.162, 10.756, 4.103], [3.432, 1.97, 4.29], [7.127, 0.623, 10.545], [2.799, 4.928, 5.152], [2.143, 6.936, 7.671], [0.516, 4.964, 8.695], [5.425, 6.479, 1.109], [7.612, 9.619, 5.554], [4.253, 9.082, 2.917], [1.633, 8.164, 5.226], [10.287, 2.058, 8.74], [8.612, 4.556, 4.472], [7.066, 8.323, 9.025], [5.97, 3.85, 4.142], [9.679, 7.366, 4.086], [3.335, 4.683, 8.222], [2.333, 10.606, 3.695], [4.256, 8.644, 8.79], [1.734, 9.495, 8.392], [8.368, 1.684, 3.374], [0.768, 0.684, 0.621], [4.937, 7.794, 6.17], [6.901, 1.649, 5.649], [0.207, 8.841, 10.465]], "Sn": [[2.262, 8.637, 3.425], [4.015, 3.847, 4.092], [1.052, 3.019, 9.328], [1.828, 5.055, 6.898], [5.387, 0.679, 6.549], [8.424, 0.47, 4.974], [5.118, 3.715, 8.316], [9.537, 5.038, 1.053], [4.16, 0.391, 3.139], [7.226, 10.004, 1.139], [5.28, 1.475, 0.241]]}}, "structure_relaxed_by_dft": {"cubic_cell_side_angstrom": 10.886, "positions_angstrom": {"Al": [[0.988, 9.83, 0.732], [10.432, 2.437, 6.88], [5.749, 9.593, 9.287], [6.14, 6.461, 6.185], [10.415, 4.447, 4.522], [1.859, 1.937, 1.253], [10.858, 7.476, 5.456], [2.598, 1.45, 7.279]], "Ga": [[8.185, 6.266, 3.798], [9.323, 8.694, 10.018], [2.914, 10.408, 9.532]], "In": [[8.213, 8.599, 7.302], [1.689, 5.36, 1.74], [0.013, 10.312, 7.602], [5.955, 8.767, 4.371], [1.057, 1.192, 4.441], [7.417, 3.403, 2.668], [4.007, 8.001, 0.981], [3.088, 8.729, 6.875], [9.152, 5.438, 8.274], [4.737, 4.623, 0.583], [3.971, 6.598, 8.887], [9.567, 9.079, 2.854], [0.932, 7.04, 9.586], [8.134, 1.134, 8.7], [7.362, 3.631, 6.03], [9.947, 1.429, 1.944], [6.969, 6.834, 10.647]], "O": [[6.864, 2.748, 8.153], [0.669, 8.986, 2.254], [7.951, 5.599, 2.088], [9.312, 0.972, 6.71], [1.095, 0.808, 6.478], [7.758, 6.549, 6.931], [9.06, 3.128, 1.167], [10.774, 2.855, 5.147], [3.557, 10.785, 6.941], [6.582, 6.762, 4.482], [7.451, 9.191, 2.957], [9.195, 10.516, 1.29], [9.176, 10.118, 8.789], [5.193, 10.675, 4.765], [0.204, 6.069, 0.467], [6.033, 3.126, 1.197], [5.833, 0.448, 1.961], [10.809, 4.909, 2.851], [9.82, 7.342, 8.779], [0.171, 5.701, 5.742], [5.737, 9.039, 0.189], [1.542, 3.414, 0.304], [4.405, 3.01, 10.081], [2.211, 1.315, 9.035], [4.233, 2.294, 7.073], [5.701, 4.817, 6.639], [8.368, 8.213, 0.625], [4.64, 0.161, 9.725], [10.182, 8.699, 6.479], [2.717, 7.0, 2.473], [8.431, 5.338, 10.243], [6.497, 10.611, 7.914], [3.402, 4.251, 2.224], [5.613, 5.44, 9.475], [2.827, 6.548, 10.636], [1.43, 3.056, 7.259], [0.893, 2.218, 2.683], [2.695, 9.59, 0.349], [9.214, 3.812, 7.031], [3.509, 1.369, 1.427], [10.162, 10.765, 4.073], [3.446, 1.969, 4.298], [7.117, 0.623, 10.537], [2.783, 4.917, 5.155], [2.133, 6.943, 7.674], [0.509, 4.963, 8.695], [5.428, 6.475, 1.118], [7.601, 9.614, 5.57], [4.263, 9.081, 2.921], [1.638, 8.153, 5.223], [10.292, 2.054, 8.736], [8.612, 4.554, 4.468], [7.097, 8.335, 9.071], [5.972, 3.851, 4.133], [9.682, 7.371, 4.082], [3.335, 4.69, 8.211], [2.334, 10.606, 3.697], [4.268, 8.65, 8.793], [1.733, 9.488, 8.396], [8.347, 1.674, 3.362], [0.777, 0.677, 0.623], [4.923, 7.78, 6.176], [6.896, 1.64, 5.645], [0.201, 8.834, 10.468]], "Sn": [[2.264, 8.64, 3.422], [4.017, 3.851, 4.101], [1.057, 3.02, 9.33], [1.818, 5.06, 6.904], [5.389, 0.675, 6.562], [8.417, 0.457, 4.96], [5.114, 3.718, 8.312], [9.548, 5.027, 1.037], [4.165, 0.394, 3.144], [7.223, 10.022, 1.147], [5.28, 1.49, 0.24]]}}, "run_times": ["r²SCAN response to a field in our DFT code, 4 runs (98 to 103 atoms): 27 to 35 s each on one H100."]}